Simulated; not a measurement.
{"material": "amorphous SiO₂/largely crystalline HfO₂ with an oxide layer of 75% Lu and 25% P", "family": "dipole layers between amorphous silica and largely crystalline hafnia", "design": {"dopant": "Lu", "codopant": "P", "share": 25}, "added_cations_1e14_per_cm2": {"Lu": 5.44, "P": 1.81}, "method": "Learned potentials made this structure. NEP89 quenched the two films, and PET-MAD relaxed them, and then, with every mass set to 25 u, melted the middle of the stack at 5000 K, held it at 3200 K for 4.5 ps, cooled it to 1400 K in 9 ps and then to 100 K, and relaxed it. r²SCAN at 500 eV (PAW, Γ point, dipole correction) then relaxed it for up to 12 steps, towards 0.12 eV/Å. Atoms tagged 0 stayed where the potentials put them, and those tagged 2 moved as one body. The undoped stacks' and crystalline oxides' values were calculated beforehand in the DFT code, with the same PAW files. A threshold shift is the vacuum step of a blank, which is the same stack with a layer of HfO₂, less this stack's. In trials with P alone, no chain of bonds joined the silica to the hafnia in 3 of 16 cells. The shift of such a cell is that of two separate faces with the oxide between them, and not of a bonded gate stack.", "check_against_measurements": "This method missed its check: for six elements, differences between mean shifts were 0.32 V off, where 0.25 was allowed and predicting no change gives 0.44. That supports a large change's direction, and not its size. The other quantities are unchecked. No measured shift was compared for Lu. No measured shift was compared for P.", "limits": "There is no silicon channel, gate metal or fixed charge, and the layer was put at the interface by hand. The potentials have no explicit long-range electrostatics. PET-MAD's energies favour large dipoles more than r²SCAN's do, so it probably exaggerates differences between layers. The slab's free faces can set its gap. The melt's height is fixed by an assumed volume for each oxide, which the added thickness mostly repeats.", "note": "This is one small glass. Its step scatters from glass to glass by 0.6 to 1.2 V, depending on the layer, so only the mean of many is a prediction. A state's shares are as the DFT code divides it among the atoms, and another division would give other shares.", "zero_of_the_shifts": "The blank only adds HfO₂ to HfO₂, which should shift nothing, yet its vacuum step lies 0.26 ± 0.05 V from that of the stack with no layer, for an unknown cause. So the zero of these shifts is unsure by about that much, and those from the blank were mostly more negative than the measured ones.", "threshold_shift_of_all_cells_V": {"mean": -0.301, "standard_error": 0.088, "cells": 125, "mean_from_the_stack_with_no_layer": -0.046}, "r2SCAN": {"vacuum_step_hafnia_less_silica_eV": -1.385, "slab_gap_eV": 3.923, "highest_filled_state_shares": {"O": 0.89, "Si": 0.02, "Hf": 0.01, "Lu": 0.08, "P": 0.01}, "lowest_empty_state_shares": {"O": 0.4, "Si": 0.0, "Hf": 0.6, "Lu": 0.0, "P": 0.0}, "threshold_shift_V": 0.618, "largest_force_left_eV_per_angstrom": 0.078, "dopants": {"Lu": {"effective_coordination_number": 4.87, "oxygen_bond_angstrom": 2.156, "share_of_its_oxygens_on_Si": 0.58, "share_of_its_oxygens_on_Hf": 0.35}, "P": {"effective_coordination_number": 3.93, "oxygen_bond_angstrom": 1.534, "share_of_its_oxygens_on_Si": 0.25, "share_of_its_oxygens_on_Hf": 0.12}}, "Si_O_Si_bridges": 40, "oxygens_on_one_Si": 17, "O_O_bonds": 0}, "structure_from_the_learned_potentials": {"cell_angstrom": [10.5, 10.5, 30.0], "elements": "O Si Si O O Si Si O O Si O O O O O O Si Si O O O O O Si O O O O O Si O O Si Si Si O O O O O Si O Si O O Si O Si O O O O O O Si Si Si O Si O Si O O O O O Si Si Si O O O O O Hf O O O O O Hf O Hf O Hf O O O O Hf O O O O O Hf O Hf Hf O Hf O O Hf Hf O O O O Hf O O Hf O O Hf Hf O Hf Hf O Hf Hf O O O Hf O O O O Hf O Hf O O Hf Hf O O O O O O Lu O O O P Lu O O O Lu O O O O O O O O P Lu Lu Lu", "tags": "1000100101101101111100110000111110100111001011001001100111001011001001112222122121212212112222211222212112121122122112121111112121122112221111111111111111111111111111", "positions_angstrom": [[10.477, 4.092, 10.34], [0.858, 0.258, 6.852], [0.683, 7.931, 6.504], [0.767, 7.976, 8.134], [4.298, 5.585, 14.289], [5.648, 7.048, 6.758], [1.409, 3.101, 6.917], [7.986, 10.159, 11.409], [6.904, 7.275, 5.706], [2.592, 1.728, 12.386], [10.458, 0.279, 12.003], [8.52, 2.298, 8.379], [4.225, 2.047, 12.157], [5.476, 10.457, 11.965], [2.857, 6.079, 8.223], [2.501, 0.081, 12.451], [10.09, 8.505, 14.614], [4.198, 4.643, 15.562], [9.437, 6.294, 11.691], [1.493, 8.974, 10.715], [10.346, 3.455, 6.658], [1.143, 9.414, 5.97], [1.83, 1.887, 16.718], [9.354, 0.298, 10.849], [4.306, 6.373, 6.102], [8.108, 4.556, 7.158], [7.948, 8.412, 7.79], [8.141, 2.042, 5.906], [8.821, 1.966, 10.797], [7.611, 2.504, 9.671], [0.942, 6.397, 10.031], [9.386, 9.934, 14.986], [1.188, 9.697, 12.177], [8.178, 8.204, 6.17], [6.546, 10.486, 10.784], [1.36, 10.481, 8.374], [1.685, 6.778, 5.976], [1.745, 2.201, 11.072], [6.203, 9.326, 9.746], [9.095, 7.358, 14.071], [8.206, 0.493, 6.46], [6.148, 6.028, 7.906], [8.381, 6.306, 12.979], [6.993, 0.261, 7.554], [4.729, 1.46, 17.148], [9.035, 0.959, 15.593], [1.627, 2.932, 8.504], [8.802, 3.104, 6.983], [9.864, 9.856, 9.644], [5.395, 8.51, 7.488], [6.852, 3.969, 9.409], [9.634, 1.949, 14.483], [3.582, 6.798, 10.905], [9.749, 0.4, 6.974], [2.838, 5.842, 6.629], [1.474, 3.42, 10.047], [9.995, 5.695, 10.308], [6.88, 6.751, 12.612], [6.639, 9.308, 8.223], [1.596, 1.596, 6.284], [1.755, 3.372, 17.397], [2.412, 4.269, 6.344], [0.744, 8.76, 13.424], [6.468, 1.417, 9.995], [9.667, 7.594, 5.98], [8.064, 9.692, 5.465], [2.59, 6.057, 9.892], [0.899, 9.18, 9.225], [7.376, 5.182, 8.475], [8.692, 5.827, 9.277], [8.44, 4.776, 13.511], [2.644, 4.478, 10.312], [4.53, 6.544, 22.724], [4.2, 8.293, 24.535], [3.051, 10.043, 24.109], [7.009, 4.794, 24.488], [8.394, 4.765, 20.64], [9.453, 8.296, 24.532], [7.052, 10.047, 22.529], [5.906, 10.001, 18.944], [0.388, 1.294, 23.002], [8.666, 3.078, 18.766], [5.644, 4.793, 23.01], [8.717, 6.529, 18.864], [3.054, 3.043, 24.106], [1.757, 4.799, 24.485], [0.76, 2.773, 18.872], [7.057, 6.538, 22.527], [3.025, 3.499, 18.521], [7.256, 10.006, 20.452], [4.528, 3.044, 22.716], [4.526, 10.046, 22.724], [9.779, 6.547, 22.719], [1.755, 1.294, 24.475], [9.452, 4.799, 24.535], [2.048, 10.06, 20.378], [5.104, 4.855, 16.946], [8.308, 6.544, 24.112], [5.642, 1.296, 23.014], [9.45, 1.289, 24.53], [8.306, 3.045, 24.117], [5.89, 8.302, 20.84], [1.802, 3.048, 22.522], [2.053, 3.088, 20.421], [7.249, 3.056, 20.406], [7.058, 3.044, 22.531], [0.705, 6.729, 18.865], [9.778, 3.048, 22.727], [3.198, 8.276, 20.508], [9.768, 1.26, 19.115], [9.772, 10.044, 22.714], [7.011, 8.293, 24.481], [4.649, 8.315, 18.955], [1.802, 10.041, 22.522], [1.806, 6.543, 22.522], [9.835, 4.789, 19.128], [7.236, 6.514, 20.426], [4.197, 1.298, 24.535], [4.642, 4.914, 19.009], [3.054, 6.543, 24.11], [3.159, 1.394, 20.454], [4.681, 1.109, 19.068], [2.097, 6.575, 20.382], [3.018, 9.882, 15.682], [0.625, 4.782, 20.735], [0.608, 1.2, 20.823], [0.393, 4.798, 23.008], [5.057, 0.728, 14.209], [1.759, 8.296, 24.479], [4.768, 8.493, 16.868], [8.413, 8.222, 20.8], [8.306, 10.043, 24.111], [7.008, 1.298, 24.49], [9.788, 8.258, 19.368], [5.878, 4.8, 20.811], [4.199, 4.789, 24.53], [0.392, 8.297, 23.004], [5.64, 8.295, 23.01], [0.34, 8.162, 16.055], [5.849, 6.596, 18.947], [3.206, 4.844, 20.596], [5.894, 1.28, 20.848], [3.273, 6.532, 18.577], [0.531, 4.541, 17.344], [4.813, 6.898, 12.804], [0.66, 8.325, 20.886], [5.829, 3.06, 18.898], [2.199, 2.304, 13.789], [3.889, 8.555, 15.603], [8.638, 2.84, 13.001], [8.692, 9.926, 18.957], [2.637, 4.427, 16.177], [9.884, 0.934, 17.016], [3.475, 1.565, 15.338], [2.889, 7.41, 15.695], [0.7, 9.905, 18.817], [7.548, 1.406, 15.934], [8.376, 1.318, 20.59], [4.833, 3.209, 15.121], [3.33, 10.038, 18.741], [4.617, 8.462, 14.274], [6.665, 2.064, 12.77], [5.38, 1.261, 12.867], [1.603, 6.395, 16.899], [1.17, 10.242, 16.783], [6.223, 2.788, 16.686]]}, "structure_after_r2SCAN": {"cell_angstrom": [10.5, 10.5, 30.0], "elements": "O Si Si O O Si Si O O Si O O O O O O Si Si O O O O O Si O O O O O Si O O Si Si Si O O O O O Si O Si O O Si O Si O O O O O O Si Si Si O Si O Si O O O O O Si Si Si O O O O O Hf O O O O O Hf O Hf O Hf O O O O Hf O O O O O Hf O Hf Hf O Hf O O Hf Hf O O O O Hf O O Hf O O Hf Hf O Hf Hf O Hf Hf O O O Hf O O O O Hf O Hf O O Hf Hf O O O O O O Lu O O O P Lu O O O Lu O O O O O O O O P Lu Lu Lu", "tags": "1000100101101101111100110000111110100111001011001001100111001011001001112222122121212212112222211222212112121122122112121111112121122112221111111111111111111111111111", "positions_angstrom": [[10.414, 4.074, 10.294], [0.858, 0.258, 6.852], [0.683, 7.931, 6.504], [0.767, 7.976, 8.134], [3.994, 5.498, 14.158], [5.648, 7.048, 6.758], [1.409, 3.101, 6.917], [7.929, 10.176, 11.396], [6.904, 7.275, 5.706], [2.447, 1.747, 12.28], [10.385, 0.325, 11.981], [8.52, 2.298, 8.379], [4.088, 2.019, 12.081], [5.375, 10.45, 11.899], [2.857, 6.079, 8.223], [2.368, 0.106, 12.542], [9.802, 8.518, 14.517], [3.768, 4.539, 15.401], [9.338, 6.179, 11.698], [1.457, 8.996, 10.735], [10.346, 3.455, 6.658], [1.143, 9.414, 5.97], [1.429, 1.79, 16.468], [9.297, 0.305, 10.818], [4.306, 6.373, 6.102], [8.108, 4.556, 7.158], [7.948, 8.412, 7.79], [8.141, 2.042, 5.906], [8.758, 1.962, 10.77], [7.576, 2.494, 9.645], [0.875, 6.392, 10.024], [8.904, 9.851, 14.735], [1.07, 9.709, 12.188], [8.178, 8.204, 6.17], [6.492, 10.493, 10.762], [1.36, 10.481, 8.374], [1.685, 6.778, 5.976], [1.656, 2.114, 10.924], [6.191, 9.31, 9.739], [8.922, 7.264, 14.027], [8.206, 0.493, 6.46], [6.148, 6.028, 7.906], [8.23, 6.229, 12.938], [6.993, 0.261, 7.554], [4.266, 1.308, 16.945], [8.674, 0.818, 15.484], [1.627, 2.932, 8.504], [8.802, 3.104, 6.983], [9.841, 9.852, 9.635], [5.395, 8.51, 7.488], [6.852, 3.969, 9.409], [9.346, 1.887, 14.494], [3.503, 6.828, 10.838], [9.749, 0.4, 6.974], [2.838, 5.842, 6.629], [1.409, 3.418, 10.02], [9.938, 5.672, 10.302], [6.751, 6.685, 12.515], [6.639, 9.308, 8.223], [1.596, 1.596, 6.284], [1.271, 3.263, 17.148], [2.412, 4.269, 6.344], [0.507, 8.766, 13.376], [6.424, 1.411, 9.949], [9.667, 7.594, 5.98], [8.064, 9.692, 5.465], [2.516, 6.044, 9.868], [0.899, 9.18, 9.225], [7.376, 5.182, 8.475], [8.668, 5.855, 9.257], [8.252, 4.728, 13.527], [2.565, 4.479, 10.338], [3.874, 6.406, 22.506], [3.544, 8.155, 24.317], [2.395, 9.906, 23.891], [6.353, 4.656, 24.271], [7.796, 4.631, 20.407], [8.797, 8.158, 24.314], [6.395, 9.909, 22.312], [5.236, 9.881, 18.775], [-0.268, 1.156, 22.785], [8.08, 2.95, 18.52], [4.988, 4.655, 22.793], [8.101, 6.391, 18.64], [2.398, 2.905, 23.889], [1.1, 4.661, 24.267], [0.215, 2.595, 18.614], [6.401, 6.4, 22.31], [2.486, 3.351, 18.331], [6.63, 9.887, 20.234], [3.871, 2.906, 22.498], [3.87, 9.908, 22.507], [9.122, 6.409, 22.502], [1.099, 1.156, 24.257], [8.796, 4.661, 24.318], [1.427, 9.939, 20.213], [4.617, 4.737, 16.816], [7.651, 6.406, 23.894], [4.986, 1.158, 22.796], [8.794, 1.152, 24.313], [7.65, 2.907, 23.9], [5.261, 8.168, 20.638], [1.146, 2.91, 22.305], [1.428, 2.963, 20.203], [6.66, 2.922, 20.204], [6.402, 2.906, 22.313], [0.092, 6.609, 18.626], [9.122, 2.91, 22.509], [2.563, 8.171, 20.279], [9.185, 1.118, 18.903], [9.116, 9.906, 22.496], [6.355, 8.155, 24.263], [4.049, 8.168, 18.769], [1.146, 9.903, 22.304], [1.15, 6.405, 22.305], [9.231, 4.671, 18.868], [6.64, 6.382, 20.216], [3.54, 1.16, 24.317], [4.058, 4.777, 18.819], [2.398, 6.405, 23.892], [2.528, 1.256, 20.246], [4.062, 1.016, 18.858], [1.457, 6.451, 20.164], [2.624, 9.75, 15.464], [-0.005, 4.642, 20.488], [-0.024, 1.104, 20.634], [-0.263, 4.66, 22.79], [4.877, 0.693, 14.144], [1.103, 8.158, 24.262], [4.277, 8.341, 16.724], [7.788, 8.097, 20.567], [7.649, 9.905, 23.893], [6.352, 1.16, 24.272], [9.166, 8.14, 19.133], [5.265, 4.664, 20.605], [3.542, 4.652, 24.312], [-0.264, 8.159, 22.786], [4.984, 8.157, 22.793], [-0.004, 8.228, 15.992], [5.239, 6.479, 18.769], [2.574, 4.729, 20.39], [5.26, 1.154, 20.641], [2.669, 6.413, 18.367], [0.042, 4.422, 17.125], [4.659, 6.814, 12.712], [0.017, 8.144, 20.686], [5.239, 2.916, 18.723], [1.965, 2.449, 13.593], [3.465, 8.414, 15.416], [8.496, 2.812, 12.955], [8.053, 9.807, 18.735], [2.184, 4.354, 15.989], [9.529, 0.696, 16.88], [3.091, 1.408, 15.103], [2.459, 7.272, 15.454], [0.062, 9.776, 18.743], [7.202, 1.284, 15.879], [7.753, 1.189, 20.37], [4.414, 3.106, 14.982], [2.627, 9.946, 18.443], [4.287, 8.364, 14.146], [6.507, 2.057, 12.73], [5.232, 1.237, 12.814], [1.117, 6.305, 16.685], [0.958, 10.15, 16.831], [5.8, 2.647, 16.539]]}, "run_times": ["melt and quench of 2 cells with the learned potential PET-MAD, 64 runs (166 atoms): 4,031 to 7,036 s each on 4 vCPUs (AMD EPYC).", "r²SCAN relaxation, 126 runs (166 atoms): 109 to 1,159 s each on 16 vCPUs (AMD EPYC, Intel Xeon).", "HSE06 single point, 4 runs (166 atoms): 487 to 1,197 s each on 16 vCPUs (AMD EPYC, Intel Xeon)."]}